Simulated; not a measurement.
{"subject": "Diffusion of one Mo adatom on Si(100)-(2×1), with one OH and one H on each dimer, and every OH on the same side of the row", "series": ["Adatoms on Si(100)-(2×1), with one OH and one H on each dimer, and every OH on the same side of the row, in which the adatom changes"], "substrate": "The cell has H₂₄O₄Si₅₆ and one adatom, in 10.87 × 10.87 Å at 90°, and is 26.5 Å high. The slab was cut from the bulk crystal, with 7 atomic layers and an H-capped back. The lowest 2 layers and their H are held. The best arrangements from annealing with the learned potential PET-MAD-S were at most 0.01 eV lower in DFT. Its lattice constants are r²SCAN+rVV10's. The clean slab was relaxed in each semilocal method, also from one random shake, which found nothing lower by over 0.02 eV.", "method": {"r²SCAN+rVV10": "Plane-wave PAW in the DFT code, with a cutoff of 570 eV (the middle of a smooth one), 2 × 2 k-points shifted off Γ, Gaussian smearing of 0.01 eV extrapolated to zero, and a dipole correction. Spin is collinear, with a free moment. Each site and saddle is converged to 0.03 eV/Å on DFT's own forces, and each saddle's DFT curvature along its path is negative or nearly zero, unless a doubt says otherwise. Forces had an SCF tolerance of 1e-6 eV an atom, which is looser than the default. Each energy had the default, and the program's search for lower electronic states.", "rev-vdW-DF2": "Converged in the same way in the same cell, with a cutoff of 510 eV. Its points began at r²SCAN+rVV10's, and it had no search of its own for other sites or paths.", "PBEsol": "Converged in the same way in the same cell, with a cutoff of 510 eV. Its points began at r²SCAN+rVV10's, and it had no search of its own for other sites or paths.", "HSE06+D3(BJ)": "Single points on r²SCAN+rVV10's structures, at 510 eV, with the search for lower electronic states. D3 has its published weights, under which its coefficients can jump along a path, so the barriers are HSE06's without it. Only each route's highest saddle was repeated.", "search": "The learned potential PET-MAD-S v1.6.0, corrected to this case's 416 r²SCAN+rVV10 points, proposed the structures. From 25 unlike places it found 39 sites and traced 208 paths between sites. Exchange with the surface's atoms isn't covered. Every energy here is DFT's, but which sites a saddle joins, and the stability of each point in other directions, rest on that corrected potential. Two uncorrected potentials also relaxed starts on and between the surface's caps. DFT tried 4 proposals of theirs, which gave no site under the lowest until then. Routes that stop at a minimum beneath the surface weren't sought.", "left_out": "The energies have no zero-point or thermal part, and no spin–orbit coupling. The cell is neutral, and the surface has no defects but those named."}, "known_errors": ["Against 87 measured barriers on flat faces, mostly of metals, r²SCAN+rVV10's median error is 26% (0.08 eV), more often too high than too low, which misses our mark of 20%. Between cases that share an adatom or a substrate and differ by over 0.1 eV, it has the right order in 169 of 186 pairs, with a mean error of 47% of the mean difference. The measurements have errors too, and those of different laboratories sometimes differ severalfold. Only 9 of them aren't on metals (Ge(001), Si(001), TiO2(110), graphene), and there the median error is 31% (0.09 eV), or 26% in PBEsol.", "Against 26 measured adsorption energies of metal atoms, nearly all on metals, r²SCAN+rVV10's median error is 26% (0.53 eV; always guessing the measured median gives 15%), and it binds too strongly in 21. That misses our mark of 10%.", "A harder search from other starts, begun on another potential, was made for 19 random cases of this sort (4 slower ones, on the less symmetric faces above all, had not ended, and may do worse). It changed 1 of 18 barriers by over 0.03 eV (+0.12 eV), and 3 more had a value in only one of the searches. Rearranged structures are only met by chance, and it met one over 0.1 eV below the usual search's lowest in 4 of those cases. In one its lowest site was 0.1 eV (3%) lower.", "Thicker or wider slabs of this sort weren't tried with an adatom."], "meanings": "An adsorption energy is from the clean slab and the free atom, and is negative where the atom binds. A barrier for hopping is the highest saddle on the lowest route that was found from the adatom's lowest site to a copy of it, less that site's energy. A structure counts as rearranged, and not as a site, if an atom of the slab has left its place, or if the adatom lies over 2 Å below where it would touch the slab from above (by covalent radii). The capping O isn't counted in that height, so a site may lie between the caps or under them. At a site no such O has come off the slab. Hydrogen isn't counted in that height, and at a site the hydrogens may have turned, and one may have left its atom, by up to 4.2 Å.", "doubts": ["Some of these results are doubtful; see the notes after them."], "energies_eV": {"adsorption energy": {"r²SCAN+rVV10": -2.767, "rev-vdW-DF2": -3.607, "PBEsol": -4.46, "HSE06+D3(BJ)": -2.622}, "adsorption energy in the rearranged structure": {"r²SCAN+rVV10": -3.629}}, "not_found": ["r²SCAN+rVV10 has no barrier for hopping in the easiest direction, as its search ended with no route whose site and highest saddle it had both matched to converged ones."], "agreement_between_methods": ["The adsorption energy spans 1.838 eV among these 4 methods, or 55% of their mean size.", "They agree on the sign of each energy that more than one of them gives."], "sites_and_saddles_in_r²SCAN+rVV10": {"lowest site": {"nearest_neighbours_A": "1 H at 1.75, 1 Si at 2.30, 1 Si at 2.36, 1 Si at 2.44, 1 Si at 2.48, 1 Si at 2.50, 1 Si at 2.60, 1 Si at 2.66", "height_over_the_clean_slab's_outermost_atom_A": -2.01, "most_displaced_atom_of_the_slab_but_any_H_that_keeps_its_bond": "H, by 3.76 Å, with its neighbours 1 Mo at 1.75 Å", "adatom's_Hirshfeld_moment_muB": 0.0, "highest_filled_and_lowest_empty_level_at_the_sampled_k_points_from_the_vacuum_eV": {"r²SCAN+rVV10": [-4.84, -3.9], "HSE06+D3(BJ)": [-5.04, -3.7]}, "atoms_around_the_adatom_A": "Mo 0.00 0.00 0.00; H -0.20 1.05 1.39; Si -1.61 1.04 -1.27; Si 0.95 2.12 0.42; Si -0.42 -2.40 0.17; Si 1.51 -1.44 -1.34; Si -2.37 -0.79 0.18; Si 2.60 0.11 0.06; Si 0.12 -0.05 -2.65; H 3.32 -0.54 1.19; O 1.24 2.82 1.87; H -2.77 -0.17 2.31; O -3.26 -0.60 1.59"}, "rearranged structure": {"energy_over_the_lowest_site_eV": -0.862, "place": "beneath the surface", "nearest_neighbours_A": "1 Si at 2.30, 2 Si at 2.35, 1 Si at 2.39, 1 Si at 2.71, 3 Si at 2.73, 1 Si at 2.74", "height_over_the_clean_slab's_outermost_atom_A": -3.39, "most_displaced_atom_of_the_slab_but_any_H_that_keeps_its_bond": "Si, by 0.62 Å", "adatom's_Bader_charge_e": -0.07, "adatom's_Hirshfeld_moment_muB": 0.0, "highest_filled_and_lowest_empty_level_at_the_sampled_k_points_from_the_vacuum_eV": {"r²SCAN+rVV10": [-4.15, -3.55]}, "atoms_around_the_adatom_A": "Mo 0.00 0.00 0.00; Si -1.14 1.18 1.61; Si -1.40 -1.36 -1.30; Si 1.36 1.39 -1.33; Si 1.25 -1.25 1.61; Si -0.03 0.02 -2.71; Si 2.71 -0.04 0.28; Si 0.04 -2.71 0.28; Si -0.01 2.73 0.21; Si -2.73 0.03 0.28; H 1.43 -1.44 3.08; O -1.51 1.58 3.16"}}, "clean_surface": {"band_edges_on_a_Γ_centred_2x2_mesh_from_the_vacuum_eV": {"r²SCAN+rVV10": [-4.86, -3.55], "HSE06+D3(BJ)": [-5.15, -3.41]}, "the_same_at_the_k_points_of_the_adatom's_runs,_which_can_miss_the_edges": {"r²SCAN+rVV10": [-4.92, -3.38], "HSE06+D3(BJ)": [-5.21, -3.23]}}, "free_atom": {"moment_muB": {"r²SCAN+rVV10": 6.0, "rev-vdW-DF2": 6.0, "PBEsol": 6.0, "HSE06+D3(BJ)": 6.0}}, "notes_on_the_results": {"doubts": ["The search in r²SCAN+rVV10 stopped at its limit of paths or time, with rival routes untraced, so a barrier may be too high.", "The search met a structure in which the atom has gone beneath the surface, or displaced or reacted with its atoms, and which is 0.86 eV lower in r²SCAN+rVV10. So any barriers are those of a metastable adatom, and the barrier to that structure, which wasn't calculated, may be lower.", "At the lowest site the atom lies within the top layers, with six or more of their atoms around it, so it is no ordinary adatom.", "At the lowest site one Si–H bond has gone from 1.49 to 3.66 Å, with that H 1.75 Å from the adatom. So the adsorption energy includes a partial or whole reaction with the surface, and a hop may break and remake such bonds.", "For the lowest site, the program warned in HSE06+D3(BJ) that D3's coefficients switch near this geometry, which affects the adsorption energy."]}, "run_times": ["r²SCAN+rVV10 relaxation of a clean slab (84 atoms): 84 s on 16 vCPUs (AMD EPYC).", "search for sites and paths on the learned potential PET-MAD-S v1.6.0 (85 atoms): 5,232 s on 8 vCPUs (Intel Xeon).", "r²SCAN+rVV10 single points that steer the search in the DFT code, 93 runs (85 atoms): 52 to 475 s each on 16 vCPUs (AMD EPYC, AMD EPYC 9755, Intel Xeon, Intel Xeon 6975P-C, Intel Xeon Platinum 8375C, Intel Xeon Platinum 8488C).", "search for sites and paths on the learned potential PET-MAD-S v1.6.0, corrected to the DFT points so far, 18 runs (85 atoms): 2,425 to 15,372 s each on 16 vCPUs (AMD EPYC, Intel Xeon).", "r²SCAN+rVV10 points that settle a minimum, and its search for lower states, in the DFT code, 12 runs (85 atoms): 364 to 2,349 s each on 16 vCPUs (AMD EPYC, AMD EPYC 9755, Intel Xeon, Intel Xeon 6975P-C).", "r²SCAN+rVV10 points that settle a saddle, and its search for lower states, in the DFT code, 23 runs (85 atoms): 134 to 2,759 s each on 16 vCPUs (AMD EPYC, AMD EPYC 9755, Intel Xeon, Intel Xeon 6975P-C).", "search for sites between the caps, on the learned potential PET-MAD-S v1.6.0 (85 atoms): 248 s on 16 vCPUs (Intel Xeon).", "search for sites between the caps, on the learned potential PET-OMat-S v1.0.0 (85 atoms): 148 s on 16 vCPUs (AMD EPYC).", "r²SCAN+rVV10 single points that steer the search in the DFT code, 5 runs (85 atoms): 13 to 27 s each on one H100.", "r²SCAN+rVV10 points that settle a saddle, and its search for lower states, in the DFT code, 2 runs (85 atoms): 45 to 142 s each on one H100.", "r²SCAN+rVV10 single point of a clean slab, with the search for lower states, in the DFT code (84 atoms): 50 s on 16 vCPUs (AMD EPYC).", "r²SCAN+rVV10 states of a free atom in the DFT code (1 atoms): 34 s on 8 vCPUs (AMD EPYC).", "r²SCAN+rVV10 single point of a clean slab, for its band edges, in the DFT code (84 atoms): 11 s on one H200.", "r²SCAN+rVV10 points that settle a minimum, and its search for lower states, in the DFT code, 3 runs (85 atoms): 38 to 76 s each on one H100.", "rev-vdW-DF2 relaxation of a clean slab, 2 runs (84 atoms): 27 to 84 s each on 16 vCPUs (AMD EPYC).", "rev-vdW-DF2 points that settle a minimum, and its search for lower states, in the DFT code, 2 runs (85 atoms): 46 to 48 s each on one H100.", "PBEsol relaxation of a clean slab, 2 runs (84 atoms): 25 to 59 s each on 16 vCPUs (AMD EPYC, Intel Xeon).", "PBEsol points that settle a minimum, and its search for lower states, in the DFT code, 2 runs (85 atoms): 67 to 69 s each on one H100.", "rev-vdW-DF2 single point of a clean slab, with the search for lower states, in the DFT code (84 atoms): 55 s on 16 vCPUs (AMD EPYC).", "rev-vdW-DF2 states of a free atom in the DFT code (1 atoms): 24 s on 8 vCPUs (AMD EPYC).", "PBEsol single point of a clean slab, with the search for lower states, in the DFT code (84 atoms): 62 s on 16 vCPUs (AMD EPYC).", "PBEsol states of a free atom in the DFT code (1 atoms): 13 s on 8 vCPUs (AMD EPYC).", "HSE06+D3(BJ) single point of a clean slab, with the search for lower states, in the DFT code (84 atoms): 31 s on one H100.", "HSE06+D3(BJ) states of a free atom in the DFT code (1 atoms): 25 s on 8 vCPUs (AMD EPYC).", "HSE06+D3(BJ) single point of a clean slab, for its band edges, in the DFT code (84 atoms): 13 s on one H100.", "HSE06+D3(BJ) single points, with the search for lower states, in the DFT code (85 atoms): 28 s on one H100."]}